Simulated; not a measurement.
{"property": "charge levels of a point defect", "host": "In₀.₅Ga₀.₅As, with In and Ga in alternate (001) planes (the real alloy is mostly random)", "formula": "InGaAs2", "space_group": "P-4m2", "defect": "C on a site of As", "symbol": "C_As", "method": "The defects' values and the gaps are calculated by DFT, and not measured. The main ones are the hybrid HSE06's, with r²SCAN's beside them where those were obtained. The program is the DFT code, a plane-wave PAW code, at 420 eV, with one mean-value k-point in each supercell. In every functional the cell is held at r²SCAN's lattice, and the host's sites and the distances between them are r²SCAN's. At each charge r²SCAN relaxed many starts in the small cell (sites, bonds made or broken, spins and random moves), and the best of those in the main cell. HSE06 then relaxed the best few at the charges that might be stable, with further starts where a carrier might settle on one atom. In the main cell the lowest states' energies add r²SCAN's change from that k-point to a 2×2×2 mesh. Charged cells have Kumagai and Oba's correction (Phys. Rev. B 89, 195205), by our own code, with the static permittivity. Band edges are the perfect crystal's in the same functional, a hybrid's from a coarse mesh plus r²SCAN's change to a fine one, and they aren't shifted to the measured gap. As a check of the size, r²SCAN's lowest structures were relaxed again in the large cell. There is no spin–orbit coupling, dispersion term or vibrational energy. Each run's spin is collinear and fixed. Open shells with no net spin were tried only on dangling bonds in a covalent crystal, or where some moments had turned over by themselves. Holes on separate anions were mostly tried only with parallel spins, so their net spin is undecided.", "known_error": "Against 60 measured levels of pairs, most of them in Si and none a deep one in an oxide, this method's HSE06 missed by 0.09 eV on average and by at most 0.42, so close levels or spins may be in the wrong order, and 14 of the 60 came out metastable or at or beyond a band's edge. Against 18 measured binding energies HSE06 missed by 0.21 eV on average and by at most 0.74, nearly always binding too strongly. Other functionals' values weren't checked against measurements. Levels in wide-gap oxides and nitrides are probably less sure, since they move with the share of exact exchange. The large cell moved about 95% of r²SCAN's levels and bindings by 0.09 eV or less, though it tends to move a layered host's further. Searching 61 defects again, with three times the random moves, found a lower state in HSE06 for 5 of them, by 0.2 to 0.5 eV, and at 7 of 183 stable charges.", "definitions": "Each charge has the lowest sites, shape and spin that were found for it, so a level may join states on unlike sites. Levels are thermodynamic. Stable charges, structures and unlabelled values are HSE06's. A level at or just beyond an edge is of a localised state, and may lie inside the real gap, above all where HSE06's is too narrow. Another functional's values are for the same charges, from its own valence band, and may lie outside its own gap. They're left out where no such state was obtained in it, or its lowest isn't counted. A state isn't counted if a carrier has over 30% of its weight spread on the far half of the atoms, so shallow, hydrogen-like levels are missing, and such a donor or acceptor shows as charged across the gap. Nor is one in which the host breaks down at an extreme charge, by joining its anions with more holes than the parts bring or by further atoms leaving their sites, though most that have a milder charge's shape do count, as do most pairs with v_O at +2. Such states weren't searched in full. A state's energy is its cell's less the perfect cell's, with its electrons exchanged at the valence band's top and no reservoir for its atoms. Its nearest atoms are in Å from its middle. An atom's moment is the spin in its share of the cell, which can be a neighbour's dangling bond's. A small v is a vacancy.", "notes_with_values_in_HSE06_unless_they_name_another_method": [], "band_gap_eV": {"HSE06": 0.63, "r2SCAN": 0.29}, "stable_charges_in_HSE06": [-1], "charge_transition_levels": [], "states": [{"method": "HSE06, with r²SCAN's change to the finer mesh in its energy", "charge": -1, "stable_for_fermi_levels_eV": [0.0, 0.63], "net_spin_μB": 0, "structure": "One C lies on a 4-fold site of As, with 2 Ga at 2.04 Å and 2 In at 2.23 Å.", "energy_eV": {"HSE06": 4609.826}, "of_which_Kumagai_Oba_correction_eV": 0.12, "nearest_atoms": ["C 0.00 0.00 0.00", "Ga 1.70 -0.01 1.13", "Ga -1.70 -0.01 1.13", "In 0.00 1.77 -1.36", "In 0.00 -1.77 -1.36"]}], "search": {"charges_tried": [-3, -2, -1, 0, 1], "r2SCAN_relaxations_in_the_small_cell": 292, "r2SCAN_relaxations_in_the_main_cell": 7, "HSE06_relaxations": 1}, "host_crystal": {"lattice": "relaxed in r²SCAN", "primitive_cell_Å": ["4.1527 0.0000 0.0000", "0.0000 4.1527 0.0000", "0.0000 0.0000 5.9236"], "atoms_Å": ["In 0.0000 0.0000 0.0000", "Ga 2.0764 2.0764 2.9618", "As 0.0000 2.0764 1.5987", "As 2.0764 0.0000 4.3249"], "static_permittivity_in_r2SCAN_xx_yy_zz": [13.7, 13.7, 13.3], "supercells": {"small": {"atoms": 64, "nearest_image_Å": 11.7}, "main": {"atoms": 216, "nearest_image_Å": 17.6, "matrix": [[3, -3, 0], [3, 3, 0], [0, 0, 3]], "k_point": [0.23, -0.23, -0.25]}, "large": {"atoms": 408, "nearest_image_Å": 24.2}}}, "run_times": ["search of many r²SCAN relaxations, four at a time, in the small cell, 5 runs (64 atoms): 1,557 to 3,717 s each on 16 vCPUs (AMD EPYC).", "r²SCAN relaxation, in the main cell, 8 runs: 7 to 13 s each on one H100.", "HSE06 band edges, in the primitive cell (4 atoms): 13 s on 32 vCPUs (AMD EPYC).", "r²SCAN band edges, in the primitive cell, 2 runs (4 atoms): 5 to 14 s each on 32 vCPUs (AMD EPYC).", "HSE06 relaxation, in the main cell, 2 runs: 20 s each on one H100.", "r²SCAN single point, in the main cell on 2×2×2 k-points, 3 runs: 12 to 13 s each on one H100.", "r²SCAN single point, in the main cell: 6 s on one H100.", "r²SCAN relaxation, in the large cell, 2 runs: 15 to 18 s each on one H100."]}